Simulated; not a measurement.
{"step": "CH4* → CH3* + H*", "face": "Pt(111)", "about": "Part of a network of reactions for the thermal atomic layer deposition of Pt on itself. The slab was cut from the crystal at rev-vdW-DF2's lattice (a = 3.954 Å), and is 6.8 Å thick, with its lowest 50% of atoms held. In rev-vdW-DF2's tests of this slab with Cl, CO and an adatom, a finer k-mesh than the energies' moved an energy of adsorption by up to 0.02 eV (1.5%), a wider cell (where the site was the same) by 0.03 eV (1.7%), and more held layers by 0.04 eV (2.7%), where the percentages are of those energies' mean size.", "method": "Plane-wave PAW DFT in our DFT code. rev-vdW-DF2 made the structures and vibrations, from starts that learned potentials proposed, and r²SCAN+rVV10, optB88-vdW and RPBE are single points on those structures. optB88-vdW is close kin to rev-vdW-DF2, so their agreement shows little, and RPBE has no dispersion, so it binds large fragments too weakly. A star marks what is adsorbed. Each fragment is alone in its cell on a clean face, where a film that grows is crowded and rough. Energies are electronic, with no zero-point energy unless they say so. The slab is Pt76, with its lowest 38 atoms held, in a cell of 1.29 nm² by 25 Å, with a dipole correction. Its k-mesh is 2×2 shifted for structures and 3×3 shifted for energies, which are extrapolated from a Gaussian smearing of 0.2 eV. Each energy had a search for lower electronic states. rev-vdW-DF2's also tested for a magnet, and the other methods have spin only where it found one. Wavenumbers are with the slab held still, so by the reduced mass the stretch of a bond to one of its atoms is too low, by up to about half where that atom is much the lighter. Reactants and products are each at their lowest found, and apart, from runs that aren't among those timed here. Free molecules and solids were relaxed in rev-vdW-DF2 too, in cells and meshes of their own, and each method has one cutoff for them and the slab. Atoms count as bonded within 1.22 times the sum of their covalent radii plus 0.1 Å, and hollows of different stacking aren't told apart.", "search": "The learned potential PET-MAD began 18 scans and 40 guesses with the bonds half made, and refined the lowest, which it also tried at 24 other places. Another learned potential climbed from 32 copies of the lowest tops. DFT tried 1 of the lowest paths, and a lower one may exist. Moves between sites and conformers are taken to be faster than the step. One calculator jumped between all these structures, which is the likely cause of any warning on its trajectory's energy.", "known_errors": ["Against 15 barriers of small molecules on Ru, Rh, Ir and NiAl, derived from measurements (three are those of functionals that match molecular beams, one of them RPBE), the mean absolute error was 0.41 eV (46% of the mean size) in rev-vdW-DF2, 0.50 (55%) in r²SCAN+rVV10, 0.35 (39%) in optB88-vdW and 0.16 (18%) in RPBE. On average rev-vdW-DF2 put the 7 from the gas 0.56 eV (77%) too low, the 5 splittings on the surface 0.29 eV (31%) too low and the 3 recombinations 0.28 eV (22%) too high. In rev-vdW-DF2, 29 differences between them of over 0.2 eV (0.87 on average) were 58% off, and 86% had the right sign. So rev-vdW-DF2 missed our pass mark (0.2 eV and 25%, with differences under 50% off and 85% right in sign). RPBE met it. Trends between faces are barely tested. No measured case had a halogen, a precursor or a large ligand, or was on Mo or a silicide.", "A random 162 steps were searched again on PET-MAD alone, about three times as hard and from another seed. In rev-vdW-DF2 its top was over 0.1 eV lower (about 14% of a typical barrier) in 24, and that much higher in 11. Only 10 of the lower ones were converged saddles that lead to the products, and those were at most 0.5 eV lower.", "As a test of the program alone, VASP made r²SCAN+rVV10 single points on the same structures for 1099 steps of smaller fragments without spin. Its barriers differed from our DFT code's by a mean 0.004 eV (0.6% of their mean size), and by at most 0.03."], "outcome": "The top is a saddle that was converged on DFT's forces, with a negative curvature along its mode. DFT relaxations from its two sides gave the structures before and after it. Those could stop at 0.05 eV/Å, so either may be a shelf and no true minimum.", "top_above_the_reactants_eV": {"rev-vdW-DF2": 0.66, "r²SCAN+rVV10": 0.57, "optB88-vdW": 0.78, "RPBE": 0.98, "range": "0.41 eV, 55% of their mean size (0.21 eV without RPBE)"}, "top_above_the_free_molecule_eV": {"rev-vdW-DF2": 0.51, "r²SCAN+rVV10": 0.36, "optB88-vdW": 0.59, "RPBE": 1.09, "range": "0.73 eV, 115% of their mean size (0.23 eV without RPBE)", "signs": "agree"}, "reaction_energy_eV": {"rev-vdW-DF2": -0.12, "r²SCAN+rVV10": -0.29, "optB88-vdW": -0.03, "RPBE": 0.21, "range": "0.50 eV, 308% of their mean size (0.26 eV without RPBE)", "signs": "differ, but only by RPBE's"}, "rates": {"about": "By transition-state theory, at kT/h over the highest in free energy of the top and the two sides, with no tunnelling, diffusion or count of equivalent paths. Where two fragments meet, a constant is per site, and is to be multiplied by both coverages. The adsorbate's atoms vibrate harmonically on a rigid slab, with imaginary modes and those under 50 cm⁻¹ raised to that, which understates the entropy of what is loosely bound.", "°C": [200, 300, 400], "forward": {"rev-vdW-DF2_zero_point_change_to_the_top_eV": -0.11, "rev-vdW-DF2_prefactor_over_the_top_at_300_°C_per_s": "1.5e+11", "log10_rate_constant_per_s": {"rev-vdW-DF2": [5.4, 6.4, 7.1], "r²SCAN+rVV10": [6.4, 7.2, 7.8], "optB88-vdW": [4.1, 5.3, 6.2], "RPBE": [1.9, 3.5, 4.7], "range": [4.5, 3.7, 3.1], "range_without_RPBE": [2.3, 1.9, 1.6]}}, "backward": {"rev-vdW-DF2_zero_point_change_to_the_top_eV": 0.0, "rev-vdW-DF2_prefactor_over_the_top_at_300_°C_per_s": "1.5e+13", "log10_rate_constant_per_s": {"rev-vdW-DF2": [4.8, 6.3, 7.4], "r²SCAN+rVV10": [3.9, 5.6, 6.8], "optB88-vdW": [4.5, 6.1, 7.2], "RPBE": [4.9, 6.4, 7.5], "range": [1.0, 0.8, 0.7], "range_without_RPBE": [0.9, 0.7, 0.6]}}, "from_the_gas": {"about": "Of an ideal gas that is trapped at every collision, and then either leaves or takes this step, on 15 sites a nm².", "collisions_per_site_and_s_at_10_Pa": [20000.0, 18000.0, 17000.0], "log10_chance_per_collision": {"rev-vdW-DF2": [-6.0, -5.1, -4.5], "r²SCAN+rVV10": [-4.4, -3.8, -3.3], "optB88-vdW": [-6.9, -5.8, -5.0], "RPBE": [-12.2, -10.2, -8.8], "range": [7.8, 6.4, 5.5], "range_without_RPBE": [2.5, 2.0, 1.7]}}}, "in_rev-vdW-DF2": {"apart": {"CH4*": "no bond to the slab", "CH3*": "C to 1 Pt", "H*": "H to 3 Pt"}, "along_the_path": {"before": {"eV_against_the_top_on_the_structures_mesh": -0.68, "parting_C1–H2_Å": 1.11, "bonded": "no bond to the slab"}, "top": {"eV_against_the_top_on_the_structures_mesh": 0.0, "parting_C1–H2_Å": 1.48, "bonded": "C to 1 Pt; H to 1 Pt"}, "after": {"eV_against_the_top_on_the_structures_mesh": -0.64, "parting_C1–H2_Å": 2.57, "bonded": "C to 1 Pt; H to 3 Pt"}}, "at_the_top": {"bonds_to_the_slab_Å": {"C1–Pt(s)": [2.24], "H2–Pt(s)": [1.67]}, "own_bonds_Å": {"C1–H3": 1.1, "C1–H4": 1.09, "C1–H5": 1.09}, "bader_charge_e": 0.16, "bader_charges_e": {"C1": -0.14, "H2": 0.1, "H3": 0.06, "H4": 0.08, "H5": 0.06}, "work_function_eV": {"clean": 5.95, "with_it": 5.49}, "d_band_centre_of_the_bonded_atoms_when_clean_eV": -2.18, "largest_move_of_a_slab_atom_Å": 0.16, "wavenumbers_cm-1": "926i 28i 102 108 279 435 823 887 1185 1390 1393 1728 2959 3044 3089", "structure_Å": "C1 0.00 0.00 2.39; H2 0.97 -0.44 1.36; H3 0.91 0.29 2.94; H4 -0.74 0.80 2.48; H5 -0.39 -0.96 2.73; Pt(s) -0.05 0.07 0.15"}}, "notes": ["In RPBE the reactant lies above the free molecule at this structure, so that method's rates here mean little.", "No barrier was sought between the gas and its adsorbed state."], "run_times": ["a search for a fragment's poses with the learned potential PET-MAD (81 atoms): 104 s on 16 vCPUs (Intel Xeon).", "a search for a step's saddles with the learned potential PET-MAD (81 atoms): 1,028 s on 16 vCPUs (Intel Xeon).", "rev-vdW-DF2 search for a saddle and its ends in our DFT code, with the learned potential PET-MAD choosing the steps (81 atoms): 663 s on 16 vCPUs (AMD EPYC).", "rev-vdW-DF2 relaxation of a slab in our DFT code (76 atoms): 85 s on 16 vCPUs (Intel Xeon).", "rev-vdW-DF2 single point on a slab in our DFT code, with a search for lower electronic states, 3 runs (76 to 81 atoms): 26 to 1,375 s each on 16 vCPUs (AMD EPYC, Intel Xeon).", "r²SCAN+rVV10 single point on a slab in our DFT code, with a search for lower electronic states, 2 runs (76 to 81 atoms): 201 to 284 s each on 16 vCPUs (AMD EPYC).", "optB88-vdW single point on a slab in our DFT code, with a search for lower electronic states, 2 runs (76 to 81 atoms): 91 to 106 s each on 16 vCPUs (AMD EPYC, Intel Xeon).", "RPBE single point on a slab in our DFT code, with a search for lower electronic states, 2 runs (76 to 81 atoms): 88 to 154 s each on 16 vCPUs (Intel Xeon).", "searches for saddles and their ends with a learned potential, and not DFT (81 atoms): 15 s on one shared H100.", "rev-vdW-DF2 force constants of an adsorbate by finite differences in our DFT code (81 atoms): 690 s on 16 vCPUs (AMD EPYC)."]}